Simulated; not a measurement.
{"series": "Core levels of the products of the adsorption of ClF3 on hydroxylated amorphous oxides", "what_changes": "the oxide", "about": "These values are gathered from the members' own records, and the series may have further members that aren't given here. A pair of members is compared in the methods that have both. The methods disagree on it if two put it in opposite orders, each by more than any stated margin, and it's otherwise too close to tell if one is within that margin. Signs are counted likewise. A percentage is null where the mean size is within the margin. Agreement between methods doesn't show that they're right.", "quantities": [{"quantity": "F 1s binding energy from the clean face's vacuum level, in eV", "methods_and_checks": ["Plane-wave PAW DFT in VASP 6.6.1, as the difference of total energies with and without a core hole, corrected on a surface for the hole's periodic images. Each functional takes the same structure, which r²SCAN+rVV10 in our DFT code relaxed, mostly from a learned potential's proposal. Each element's binding energies are tied to one measured line, so the functionals' agreement on their size shows little, and it's their changes between members that test them. The runs have a frozen core, and on our test molecules r²SCAN's 2p shifts of Al, Si, P and S were on average 6 to 7% larger than all-electron PySCF's, by up to 0.6 eV, and some metals' were off by as large a share or more. A small shift whose initial- and final-state parts nearly cancel can be off by a larger one. A member with unlike atoms of an element gives the sort that its note names. Unless the quantity names an element, that atom can be of another element from one member to the next, as the one that binds comes first. Outside metals each face has its own zero, its vacuum level, so a change of binding energy between faces includes that of their potentials, and spectra wouldn't show it as it stands. Members can differ in their site and coverage, and their own records have the known errors."], "members": [{"member": "amorphous Al₂O₃ with 7.2 OH per nm²", "note": "1s of F, bonded to Al of the surface; its sort is unchecked against measurements", "r²SCAN": 688.96, "HSE06": 688.84, "PBEsol": 688.97}, {"member": "amorphous InGaZnO₄ with 6.9 OH per nm²", "note": "1s of F, bonded to In of the surface; the mean of 1 at 687.77 and 1 at 688.26 in r²SCAN; its sort is unchecked against measurements", "r²SCAN": 688.01, "HSE06": 687.94, "PBEsol": 688.02}, {"member": "amorphous HfO₂ with 6.7 OH per nm²", "note": "1s of F, bonded to 2 Hf of the surface; its sort is unchecked against measurements", "r²SCAN": 688.91, "HSE06": 688.84, "PBEsol": 688.87}], "agreement": {"margin": 0.1, "all methods": {"on_each_member's_sign": {"agree": 3, "disagree": 0}, "on_each_pair's_order": {"agree": 2, "disagree": 0, "too_close_to_tell": 1}}, "HSE06 against r²SCAN": {"on_each_member's_sign": {"agree": 3, "disagree": 0}, "on_each_pair's_order": {"agree": 2, "disagree": 0, "too_close_to_tell": 1}, "mean_difference": -0.0867, "mean_absolute_difference_as_percent_of_the_mean_size": 0.0, "mean_absolute_difference_in_changes_between_members_as_percent_of_their_mean_size": 5.3}, "PBEsol against r²SCAN": {"on_each_member's_sign": {"agree": 3, "disagree": 0}, "on_each_pair's_order": {"agree": 2, "disagree": 0, "too_close_to_tell": 1}, "mean_difference": -0.00667, "mean_absolute_difference_as_percent_of_the_mean_size": 0.0, "mean_absolute_difference_in_changes_between_members_as_percent_of_their_mean_size": 5.3}}}, {"quantity": "shift from free ClF3's F bonded to Cl, in eV", "methods_and_checks": ["Plane-wave PAW DFT in VASP 6.6.1, as the difference of total energies with and without a core hole, corrected on a surface for the hole's periodic images. Each functional takes the same structure, which r²SCAN+rVV10 in our DFT code relaxed, mostly from a learned potential's proposal. Each element's binding energies are tied to one measured line, so the functionals' agreement on their size shows little, and it's their changes between members that test them. The runs have a frozen core, and on our test molecules r²SCAN's 2p shifts of Al, Si, P and S were on average 6 to 7% larger than all-electron PySCF's, by up to 0.6 eV, and some metals' were off by as large a share or more. A small shift whose initial- and final-state parts nearly cancel can be off by a larger one. A member with unlike atoms of an element gives the sort that its note names. Unless the quantity names an element, that atom can be of another element from one member to the next, as the one that binds comes first. Outside metals each face has its own zero, its vacuum level, so a change of binding energy between faces includes that of their potentials, and spectra wouldn't show it as it stands. Members can differ in their site and coverage, and their own records have the known errors."], "members": [{"member": "amorphous Al₂O₃ with 7.2 OH per nm²", "note": "1s of F, bonded to Al of the surface; counted from free ClF3's F bonded to Cl (the mean of 3 such atoms, at 693.16 eV in r²SCAN, which lie from 692.35 to 694.77); its sort is unchecked against measurements", "r²SCAN": -4.2, "HSE06": -4.27, "PBEsol": -4.21}, {"member": "amorphous InGaZnO₄ with 6.9 OH per nm²", "note": "1s of F, bonded to In of the surface; the mean of 1 at -5.39 and 1 at -4.90 in r²SCAN; counted from free ClF3's F bonded to Cl (the mean of 3 such atoms, at 693.16 eV in r²SCAN, which lie from 692.35 to 694.77); its sort is unchecked against measurements", "r²SCAN": -5.15, "HSE06": -5.17, "PBEsol": -5.15}, {"member": "amorphous HfO₂ with 6.7 OH per nm²", "note": "1s of F, bonded to 2 Hf of the surface; counted from free ClF3's F bonded to Cl (the mean of 3 such atoms, at 693.16 eV in r²SCAN, which lie from 692.35 to 694.77); its sort is unchecked against measurements", "r²SCAN": -4.25, "HSE06": -4.27, "PBEsol": -4.3}], "agreement": {"margin": 0.1, "all methods": {"on_each_member's_sign": {"agree": 3, "disagree": 0}, "on_each_pair's_order": {"agree": 2, "disagree": 0, "too_close_to_tell": 1}}, "HSE06 against r²SCAN": {"on_each_member's_sign": {"agree": 3, "disagree": 0}, "on_each_pair's_order": {"agree": 2, "disagree": 0, "too_close_to_tell": 1}, "mean_difference": -0.0367, "mean_absolute_difference_as_percent_of_the_mean_size": 0.8, "mean_absolute_difference_in_changes_between_members_as_percent_of_their_mean_size": 5.3}, "PBEsol against r²SCAN": {"on_each_member's_sign": {"agree": 3, "disagree": 0}, "on_each_pair's_order": {"agree": 2, "disagree": 0, "too_close_to_tell": 1}, "mean_difference": -0.02, "mean_absolute_difference_as_percent_of_the_mean_size": 0.4, "mean_absolute_difference_in_changes_between_members_as_percent_of_their_mean_size": 5.3}}}, {"quantity": "shift from the substrate's own line, of a surface atom that the species has changed, in eV", "methods_and_checks": ["Plane-wave PAW DFT in VASP 6.6.1, as the difference of total energies with and without a core hole, corrected on a surface for the hole's periodic images. Each functional takes the same structure, which r²SCAN+rVV10 in our DFT code relaxed, mostly from a learned potential's proposal. Each element's binding energies are tied to one measured line, so the functionals' agreement on their size shows little, and it's their changes between members that test them. The runs have a frozen core, and on our test molecules r²SCAN's 2p shifts of Al, Si, P and S were on average 6 to 7% larger than all-electron PySCF's, by up to 0.6 eV, and some metals' were off by as large a share or more. A small shift whose initial- and final-state parts nearly cancel can be off by a larger one. A member with unlike atoms of an element gives the sort that its note names. Unless the quantity names an element, that atom can be of another element from one member to the next, as the one that binds comes first. Outside metals each face has its own zero, its vacuum level, so a change of binding energy between faces includes that of their potentials, and spectra wouldn't show it as it stands. Members can differ in their site and coverage, and their own records have the known errors."], "members": [{"member": "amorphous Al₂O₃ with 7.2 OH per nm²", "note": "2p3/2 of surface Al bonded to 4 O, and to F of the species; its sort is unchecked against measurements", "r²SCAN": 0.67, "HSE06": 0.71, "PBEsol": 0.65}, {"member": "amorphous InGaZnO₄ with 6.9 OH per nm²", "note": "3d5/2 of surface In bonded to 4 O, and to 2 F of the species; its sort is unchecked against measurements", "r²SCAN": 0.33, "HSE06": 0.33, "PBEsol": 0.33}, {"member": "amorphous HfO₂ with 6.7 OH per nm²", "note": "4f7/2 of surface Hf bonded to 6 O, and to F of the species; its sort is unchecked against measurements", "r²SCAN": 0.28, "HSE06": 0.28, "PBEsol": 0.27}], "agreement": {"margin": 0.1, "all methods": {"on_each_member's_sign": {"agree": 3, "disagree": 0}, "on_each_pair's_order": {"agree": 2, "disagree": 0, "too_close_to_tell": 1}}, "HSE06 against r²SCAN": {"on_each_member's_sign": {"agree": 3, "disagree": 0}, "on_each_pair's_order": {"agree": 2, "disagree": 0, "too_close_to_tell": 1}, "mean_difference": 0.0133, "mean_absolute_difference_as_percent_of_the_mean_size": 3.1, "mean_absolute_difference_in_changes_between_members_as_percent_of_their_mean_size": 10.3}, "PBEsol against r²SCAN": {"on_each_member's_sign": {"agree": 3, "disagree": 0}, "on_each_pair's_order": {"agree": 2, "disagree": 0, "too_close_to_tell": 1}, "mean_difference": -0.01, "mean_absolute_difference_as_percent_of_the_mean_size": 2.3, "mean_absolute_difference_in_changes_between_members_as_percent_of_their_mean_size": 5.1}}}]}